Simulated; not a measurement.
{"formula": "MgO", "space_group": "Fm-3m", "property": "a dopant's or impurity's charge states, levels and formation energy", "of": {"defect": "Pb on Mg's site"}, "series": ["Guests on Mg's site in MgO (Fm-3m)", "Pb on Mg's site in different crystals"], "results": {"r²SCAN": {"method": {"name": "r²SCAN supercell at one k-point, searched from several starting structures in PBEsol, corrected for its size, and set against HSE06's band edges, with the energies of the states that are stable or nearly so from a larger supercell of 160 atoms", "program": "VASP 6.6.1 for the supercells and the alignment of the band edges, and our DFT code for the host's permittivities, gap in HSE06 and competing phases, with our own scripts for the search, the relaxations and the size correction", "known_error": "As it's run here, against 16 measured levels of s and p elements on a site (12 in Si or Ge), this method was 0.09 eV off on average, or 7% of the gap (34% at worst), where guessing mid-gap is 31% off. That passed our mark. It gave no value for 2 more. The tests of the method as it's run here weren't blind: the calculation, and our rules for which values count, were refined after results on those cases had been seen, though nothing was fitted to them. Formation energies were checked only for 8 interstitial 3d metals in Si, and were 0.43 eV (16%) from measured ones on average, and mostly too low.", "formation_energies": "They are VASP's, all lowered by 0.05 eV, which is our DFT code's difference from it on single points at a charge of 0, each with its own elements. That is because VASP's PAW files here are lighter. At a charge of +2 the shifted energy still lies about 0.14 eV above our DFT code's."}, "values": {"host_band_gap_in_HSE06_eV": 6.54, "stable_charges": [2, 1, 0], "further_charges_may_be_stable": true, "transition_levels": [{"charges": "+2/+1", "above_valence_band_eV": 2.83, "below_conduction_band_eV": 3.71}, {"charges": "+1/0", "above_valence_band_eV": 3.15, "below_conduction_band_eV": 3.39}], "formation_energy_with_fermi_level_at_valence_band_top_eV": {"+2": -1.9, "+1": 0.92, "0": 4.07}, "formation_energy_with_fermi_level_in_mid_gap_eV": 4.07, "growth_for_these_energies": {"favours_the_defect": "most", "chemical_potentials_from_elements_at_0_K_eV": {"Pb": 0.0, "Mg": -3.45}, "in_equilibrium_with": ["solid PbO from the Materials Project"]}, "unpaired_electrons": {"+2": 0, "+1": 1, "0": 0}, "capture_of_a_carrier": {"charge_before": 1, "captures": "electron", "zero_phonon_line_eV": 3.39, "relaxation_energy_eV": 1.14, "mean_phonon_energy_meV": 85, "huang_rhys_factor": 13.4, "classical_barrier_to_nonradiative_capture_eV": 1.11, "emission_peak_if_radiative_eV": 2.25, "emission_width_at_300_K_eV": 0.76}}, "bader_charges": {"method": "Bader's partition of r²SCAN's density in our DFT code, on VASP's structures and spins, in units of e. They are usually much smaller than formal charges.", "by_the_cell's_charge": {"+2": {"guest": 2.12, "atom_that_it_replaces": 1.74, "nearest_neighbours": [{"element": "O", "count": 6, "mean_charge": -1.54, "in_the_perfect_crystal": -1.74}]}, "+1": {"guest": 1.6, "atom_that_it_replaces": 1.74, "nearest_neighbours": [{"element": "O", "count": 6, "mean_charge": -1.59, "in_the_perfect_crystal": -1.74}]}, "0": {"guest": 1.2, "atom_that_it_replaces": 1.74, "nearest_neighbours": [{"element": "O", "count": 6, "mean_charge": -1.65, "in_the_perfect_crystal": -1.74}]}}}, "second_code": {"method": "Our DFT code repeated the stable states in r²SCAN as single points on VASP's structures and spins, with its own PAW files and its own energies of the elements. It then searched each for a lower electronic state, with the spin free and the atoms held. The structures, the band edges, any change in a larger supercell and any hydrogen-like estimate are taken from the first calculation, so those aren't checked.", "levels_above_valence_band": {"(+2/+1)": {"VASP_eV": 2.83, "dft_eV": 2.92, "difference_as_percent_of_the_gap": 1.4}, "(+1/0)": {"VASP_eV": 3.15, "dft_eV": 3.2, "difference_as_percent_of_the_gap": 0.8}}, "formation_energy_from_the_elements_in_mid_gap": {"VASP_eV": 7.58, "dft_eV": 7.52, "difference_as_percent": -0.7}, "search_by_charge": {"+2": "It found no state more than 0.05 eV lower.", "+1": "It found no state more than 0.05 eV lower.", "0": "It found no state more than 0.05 eV lower."}}, "g0w0": {"method": "Our DFT code ran G₀W₀ from r²SCAN, without spin–orbit coupling, on the host's own cell, with a k-mesh of 5×5×5, and on the defect's closed shells, with the supercell's 78 sites and one k-point. A closed shell's quasiparticle gives the level with the atoms held, and our own code corrects that for the cell's size, taking its charge as a point. VASP's energy of the relaxation that follows is added where an electron leaves, and subtracted where one arrives. A level that takes several electrons at once is the mean of its steps. These levels weren't converged in the cell's size or checked against measurements, and a d or f level can depend strongly on the functional from which G₀W₀ starts.", "host's_gap_eV": 8.15, "levels": {"(+2/+1)": {"r²SCAN's_level_as_percent_of_HSE06's_gap": 43, "G₀W₀'s_level_above_its_valence_band_eV": 3.45, "as_percent_of_its_gap": 42, "steps": [{"from_charge": 2, "to_charge": 1, "G₀W₀'s_level_with_the_atoms_held_eV": 5.07, "r²SCAN's_relaxation_energy_eV": 1.63, "change_in_a_larger_supercell_eV": 0.02}]}, "(+1/0)": {"r²SCAN's_level_as_percent_of_HSE06's_gap": 48, "G₀W₀'s_level_above_its_valence_band_eV": 3.73, "as_percent_of_its_gap": 46, "steps": [{"from_charge": 0, "to_charge": 1, "G₀W₀'s_level_with_the_atoms_held_eV": 2.69, "r²SCAN's_relaxation_energy_eV": 1.01, "change_in_a_larger_supercell_eV": 0.02}]}}}}, "HSE06": {"method": {"name": "HSE06 supercell at one k-point, with the atoms relaxed from where r²SCAN left them after a search in PBEsol, and corrected for its size, with r²SCAN's changes of energy in a larger supercell of 160 atoms", "program": "Our DFT code, after the semilocal runs in VASP 6.6.1, with our own scripts for the search, the relaxations and the size correction", "known_error": "As it's run here, against 18 measured levels of s and p elements on a site (13 in Si or Ge), this method was 0.08 eV off on average, or 9% of the gap (36% at worst), and mostly too high, where guessing mid-gap is 32% off. That passed our mark. The tests of the method as it's run here weren't blind: the calculation, and our rules for which values count, were refined after results on those cases had been seen, though nothing was fitted to them."}, "values": {"host_band_gap_eV": 6.54, "stable_charges": [2, 1, 0], "further_charges_may_be_stable": true, "transition_levels": [{"charges": "+2/+1", "above_valence_band_eV": 2.89, "below_conduction_band_eV": 3.65}, {"charges": "+1/0", "above_valence_band_eV": 3.1, "below_conduction_band_eV": 3.44}], "capture_of_a_carrier": {"charge_before": 1, "captures": "electron", "zero_phonon_line_eV": 3.44, "relaxation_energy_eV": 1.22, "mean_phonon_energy_meV": 85, "huang_rhys_factor": 14.4, "classical_barrier_to_nonradiative_capture_eV": 1.01, "emission_peak_if_radiative_eV": 2.22, "emission_width_at_300_K_eV": 0.79}}}, "DD-RSH-CAM": {"method": {"name": "DD-RSH-CAM supercell at one k-point, with the atoms relaxed from where r²SCAN left them after a search in PBEsol, and corrected for its size, with r²SCAN's changes of energy in a larger supercell of 160 atoms", "program": "Our DFT code, after the semilocal runs in VASP 6.6.1, with our own scripts for the search, the relaxations and the size correction", "known_error": "As it's run here, against 16 measured levels of s and p elements on a site (13 in Si or Ge), this method was 0.10 eV off on average, or 10% of the gap (42% at worst), and mostly too high, where guessing mid-gap is 31% off. That passed our mark. It gave no value for 2 more. The tests of the method as it's run here weren't blind: the calculation, and our rules for which values count, were refined after results on those cases had been seen, though nothing was fitted to them."}, "values": {"host_band_gap_eV": 8.53, "stable_charges": [2, 1, 0], "further_charges_may_be_stable": true, "transition_levels": [{"charges": "+2/+1", "above_valence_band_eV": 4.45, "below_conduction_band_eV": 4.07}, {"charges": "+1/0", "above_valence_band_eV": 4.53, "below_conduction_band_eV": 3.99}], "capture_of_a_carrier": {"charge_before": 1, "captures": "hole", "zero_phonon_line_eV": 4.45, "relaxation_energy_eV": 1.53, "mean_phonon_energy_meV": 78, "huang_rhys_factor": 19.6, "classical_barrier_to_nonradiative_capture_eV": 1.4, "emission_peak_if_radiative_eV": 2.93, "emission_width_at_300_K_eV": 0.85}}}}, "agreement": "The functionals r²SCAN, HSE06 and DD-RSH-CAM agree that this defect can turn positive (a donor level), and that it is stable at a charge of +2, +1 and 0. A level counts here however deep it is, and needn't dope the crystal. Further charges may be stable in each. Of the levels that can be compared, (+2/+1) differs most: r²SCAN, HSE06 and DD-RSH-CAM put it 43%, 44% and 52% of the way up their gaps, and differ by 9% of the gap. These results aren't independent: the hybrids start from r²SCAN's structures and spins, or from each other's, and try no other charge, and r²SCAN takes HSE06's band edges.", "formation_energy_from_the_elements_in_mid_gap": {"about": "The guest comes from its element at 0 K, and any atom that it replaces returns to its own, so no compound limits their chemical potentials. The Fermi level is in the middle of HSE06's gap, and each method has its own lowest charge there. The elements have r²SCAN's structures and magnetic orders in each method, but for weak moments and moves worth under 0.05 eV, and any change that r²SCAN found in a larger supercell is added in each. Unless it's noted otherwise, the r²SCAN and rev-vdW-DF2 values are VASP's, shifted by our DFT code's difference from it on single points in r²SCAN. The HSE06 value comes from the same code and supercells as its levels, with no dispersion forces. The rev-vdW-DF2 value comes from single points in VASP on r²SCAN's structures and spins, at each charge within 0.5 eV of the lowest in r²SCAN. HSE06's and rev-vdW-DF2's formation energies haven't been checked against measurements.", "r²SCAN": {"program": "VASP, shifted towards our DFT code", "charge": 0, "energy_eV": 7.52}, "HSE06": {"program": "our DFT code", "charge": 0, "energy_eV": 7.58, "by_charge_with_fermi_level_at_valence_band_top_eV": {"+2": 1.59, "+1": 4.48, "0": 7.58}}, "rev-vdW-DF2": {"program": "VASP, shifted towards our DFT code", "charge": 0, "energy_eV": 7.3}, "agreement": {"on_the_sign": "they agree", "spread_eV": 0.28, "spread_as_percent_of_the_mean_size": 4}}, "explaining_quantities": {"about": "These are for the first supercell, and the charges that came out stable, except those whose energy is only an estimate. Each functional relaxes from the last one's structure, and stops once it's predicted to gain under 8 meV more (16 in r²SCAN, after its first step), so distances may be a few hundredths of an Å off its own minimum, or still the last one's. One k-point can split bonds that should be equal, by as much as 6% for a soft centre in a narrow gap, and so a splitting of that size doesn't show a real distortion. A guest's move off its site may be false too. Orbitals are Kohn–Sham ones at the supercell's one k-point, which misses the band edges, and count from that functional's own valence-band top with no correction for the cell's charge, so they aren't transition levels. The nearest atoms needn't all be bonded.", "host_band_edges_on_r²SCAN's_structure_with_the_mean_potentials_aligned": {"r²SCAN": {"valence_band_top_eV": 0.0, "conduction_band_bottom_eV": 5.66}, "HSE06": {"valence_band_top_eV": -0.84, "conduction_band_bottom_eV": 5.7}}, "host_static_permittivity_in_r²SCAN_principal_values": [9.8, 9.8, 9.8], "r²SCAN": {"moments_and_shares": "within VASP's atomic spheres", "nearest_atoms_of_the_replaced_atom_Å": {"O": [2.1, 2.1, 2.1, 2.1, 2.1, 2.1]}, "by_charge": {"+2": {"nearest_atoms_Å": {"O": [2.13, 2.13, 2.13, 2.13, 2.13, 2.14]}, "guest_off_its_site_Å": 0.0, "largest_move_of_a_host_atom_Å": 0.1, "the_cell's_moment_μB": 0, "highest_filled_orbital": {"eV": -0.31, "percent_on_the_guest": 0}, "lowest_empty_orbital": {"eV": 3.28, "percent_on_the_guest": 37}}, "+1": {"no_atom_moved_in_this_functional": true, "nearest_atoms_Å": {"O": [2.25, 2.25, 2.25, 2.25, 2.25, 2.25]}, "guest_off_its_site_Å": 0.0, "largest_move_of_a_host_atom_Å": 0.15, "the_cell's_moment_μB": 1, "moment_on_the_guest_μB": 0.28, "highest_filled_orbital": {"eV": 2.13, "percent_on_the_guest": 33}, "lowest_empty_orbital": {"eV": 2.77, "percent_on_the_guest": 34}}, "0": {"no_atom_moved_in_this_functional": true, "nearest_atoms_Å": {"O": [2.32, 2.33, 2.33, 2.33, 2.33, 2.33]}, "guest_off_its_site_Å": 0.0, "largest_move_of_a_host_atom_Å": 0.23, "the_cell's_moment_μB": 0, "highest_filled_orbital": {"eV": 2.31, "percent_on_the_guest": 31}, "lowest_empty_orbital": {"eV": 6.45, "percent_on_the_guest": 10}}}}, "HSE06": {"moments_and_shares": "Hirshfeld's and Voronoi's, in our DFT code", "nearest_atoms_of_the_replaced_atom_Å": {"O": [2.1, 2.1, 2.1, 2.1, 2.1, 2.1]}, "by_charge": {"+2": {"nearest_atoms_Å": {"O": [2.12, 2.12, 2.13, 2.13, 2.13, 2.13]}, "guest_off_its_site_Å": 0.01, "largest_move_of_a_host_atom_Å": 0.09, "the_cell's_moment_μB": 0, "highest_filled_orbital": {"eV": -0.33, "percent_on_the_guest": 0}, "lowest_empty_orbital": {"eV": 4.44, "percent_on_the_guest": 29}}, "+1": {"nearest_atoms_Å": {"O": [2.23, 2.24, 2.24, 2.24, 2.24, 2.24]}, "guest_off_its_site_Å": 0.0, "largest_move_of_a_host_atom_Å": 0.14, "the_cell's_moment_μB": 1, "moment_on_the_guest_μB": 0.27, "highest_filled_orbital": {"eV": 2.61, "percent_on_the_guest": 29}, "lowest_empty_orbital": {"eV": 4.01, "percent_on_the_guest": 29}}, "0": {"nearest_atoms_Å": {"O": [2.32, 2.32, 2.32, 2.32, 2.32, 2.32]}, "guest_off_its_site_Å": 0.0, "largest_move_of_a_host_atom_Å": 0.22, "the_cell's_moment_μB": 0, "highest_filled_orbital": {"eV": 2.71, "percent_on_the_guest": 28}, "lowest_empty_orbital": {"eV": 7.37, "percent_on_the_guest": 5}}}}, "DD-RSH-CAM": {"moments_and_shares": "Hirshfeld's and Voronoi's, in our DFT code", "nearest_atoms_of_the_replaced_atom_Å": {"O": [2.1, 2.1, 2.1, 2.1, 2.1, 2.1]}, "by_charge": {"+2": {"nearest_atoms_Å": {"O": [2.11, 2.11, 2.11, 2.12, 2.12, 2.12]}, "guest_off_its_site_Å": 0.0, "largest_move_of_a_host_atom_Å": 0.1, "the_cell's_moment_μB": 0, "highest_filled_orbital": {"eV": -0.34, "percent_on_the_guest": 0}, "lowest_empty_orbital": {"eV": 6.9, "percent_on_the_guest": 30}}, "+1": {"nearest_atoms_Å": {"O": [2.23, 2.23, 2.23, 2.23, 2.23, 2.23]}, "guest_off_its_site_Å": 0.0, "largest_move_of_a_host_atom_Å": 0.13, "the_cell's_moment_μB": 1, "moment_on_the_guest_μB": 0.28, "highest_filled_orbital": {"eV": 3.21, "percent_on_the_guest": 32}, "lowest_empty_orbital": {"eV": 6.33, "percent_on_the_guest": 31}}, "0": {"nearest_atoms_Å": {"O": [2.33, 2.33, 2.33, 2.33, 2.33, 2.33]}, "guest_off_its_site_Å": 0.0, "largest_move_of_a_host_atom_Å": 0.23, "the_cell's_moment_μB": 0, "highest_filled_orbital": {"eV": 3.15, "percent_on_the_guest": 31}, "lowest_empty_orbital": {"eV": 9.41, "percent_on_the_guest": 6}}}}}, "structure": {"host": {"relaxed_in": "r²SCAN", "relaxed_by": "our DFT code", "cell": {"a": 4.204}, "sites": [["Mg", "4a", 0, 0, 0], ["O", "4b", 0.5, 0.5, 0.5]], "starting_structure": "a measured one from the Crystallography Open Database"}, "defect_in_r²SCAN": {"supercell_vectors_Å": [[-6.306, 4.204, 6.306], [-6.306, -6.306, 4.204], [6.306, 4.204, 6.306]], "the_16_nearest_atoms_from_the_guest_by_charge_Å": {"+2": [["O", 0.0, 2.13, 0.0], ["O", 0.0, -0.01, -2.13], ["O", 0.0, -2.13, 0.01], ["O", -2.13, 0.0, 0.0], ["O", 0.0, 0.0, 2.13], ["O", 2.14, 0.0, 0.0], ["Mg", 0.0, 2.16, -2.17], ["Mg", -2.17, -0.01, -2.17], ["Mg", 0.0, -2.17, -2.17], ["Mg", -2.17, 2.17, 0.0], ["Mg", 0.0, 2.17, 2.17], ["Mg", 2.17, 2.17, 0.0], ["Mg", 2.17, -0.01, -2.17], ["Mg", 0.0, -2.17, 2.17], ["Mg", -2.17, 0.0, 2.17], ["Mg", -2.17, -2.17, 0.01]], "+1": [["O", 0.0, 0.0, 2.25], ["O", 0.0, -2.25, 0.0], ["O", -2.25, 0.0, 0.0], ["O", 2.25, 0.0, 0.0], ["O", 0.0, 2.25, -0.01], ["O", 0.0, 0.0, -2.25], ["Mg", 0.0, -2.15, 2.15], ["Mg", 0.0, 2.15, 2.15], ["Mg", 2.16, 0.0, 2.15], ["Mg", -2.16, 0.0, 2.15], ["Mg", 0.0, -2.15, -2.16], ["Mg", 2.16, -2.15, 0.0], ["Mg", 0.0, 2.15, -2.16], ["Mg", -2.16, -2.15, 0.0], ["Mg", 2.16, 2.16, -0.01], ["Mg", -2.16, 2.16, -0.01]], "0": [["O", 0.0, -2.32, 0.01], ["O", 0.0, 0.01, 2.33], ["O", 0.0, 2.33, 0.0], ["O", 0.0, 0.0, -2.33], ["O", 2.33, 0.0, 0.0], ["O", -2.33, 0.01, 0.0], ["Mg", 0.0, -2.13, 2.14], ["Mg", 0.0, -2.14, -2.14], ["Mg", 0.0, 2.14, -2.14], ["Mg", 0.0, 2.14, 2.14], ["Mg", 2.14, -2.14, 0.0], ["Mg", -2.14, -2.14, 0.0], ["Mg", 2.14, 0.0, -2.14], ["Mg", -2.14, 0.01, 2.14], ["Mg", 2.14, 2.14, 0.0], ["Mg", -2.15, 0.0, -2.14]]}}}, "notes": {"on all the methods": ["Charges from +2 to 0 were calculated, in a supercell of 78 atoms whose images lie 9.9 Å apart. There, at one mean-value k-point, away from Γ, VASP relaxed 21 defect structures with PBEsol, and then, with r²SCAN, the best at each charge that the defect held. A relaxation stops, often at its first step in the second functional, once it is predicted to gain under 4 meV more in the first or 8 meV in the second (16 after its first step), and that gain is counted. One that runs out of steps may have up to 50 meV left. The size correction (after Kumagai and Oba) uses a static permittivity of 9.8. Of the structures in PBEsol, 12 began from random distortions, at charges of +2, +1 and 0. Where PBEsol left other forms near the best there, the lowest few were relaxed in r²SCAN too. That stage found no clearly lower state that is counted.", "Spin–orbit coupling is left out, and could move a level in the 6p shell of Pb by half an eV or more, though hardly one in its 6s shell. No run was made at a negative charge, since the search stops where PBEsol shows no level of the defect's own for more electrons, so such a state isn't ruled out.", "Only the nearest neighbours are listed, so longer bonds may be left out.", "Every value leaves out spin–orbit coupling, which in r²SCAN hardly changes the host's gap.", "The host was relaxed with its symmetry kept. On a coarser k-mesh that both codes took, VASP's gap with the supercell's PAW files differs from our DFT code's in HSE06 by −0.033 eV (−0.5%), and in DD-RSH-CAM by −0.105 eV (−1.2%). The conduction-band bottom is set by our DFT code's gap, so depths below it from VASP's cells would change by as much against VASP's own.", "DD-RSH-CAM's share of exact exchange comes from the electronic permittivity in r²SCAN, and wasn't made self-consistent. Fitted to the screening in the random-phase approximation on r²SCAN's bands, its inverse range is 1.47 Å⁻¹.", "The search can still miss a lower structure. In 91 settled defects of a random sample, twelve further random starting structures at each charge that they held lowered the least energy at some Fermi level by over 0.1 eV in 11, in r²SCAN's first supercell. The median of those falls was 0.4 eV (17% of the gap), and the largest 1.9 eV. Counting unstable charges too, 27 of 424 states fell by over 0.1 eV. This record's values include no such further random structures.", "To scale any error here, 0.1 eV is 1.5% of this crystal's gap in HSE06. The tests and other runs of ours that the methods' notes cite mostly used earlier builds of the programs."], "on r²SCAN": ["Aligned by the mean electrostatic potential, HSE06's valence-band top lies 0.84 eV below r²SCAN's, and its conduction-band bottom 0.04 eV above r²SCAN's, whose gap is 5.66 eV with the supercell's settings. Unless it is said below, a deep level stays put while those edges move, so its depth changes by that edge's shift.", "With r²SCAN, VASP also relaxed the states that are stable or nearly so in a larger supercell, of 160 atoms whose images lie 12.6 Å apart, and corrected them likewise. That changed their energies by −0.10 eV at +2, −0.08 eV at +1 and −0.06 eV at 0. The results include those changes, while the structures and the relaxation that follows a capture are the first cell's. Any other charge takes the change of the nearest one that was repeated. Counting from the valence-band top, the first cell alone gave (+2/+1) at 2.81 eV; (+1/0) at 3.13 eV.", "At a charge of +2, it has 6 O at 2.13 Å, where Mg had 6 O at 2.10 Å. At a charge of +1, with one unpaired electron, it has 6 O at 2.25 Å, where Mg had 6 O at 2.10 Å. At a charge of 0, it has 6 O at 2.33 Å, where Mg had 6 O at 2.10 Å.", "At a charge of +1 the defect can capture an electron from the conduction-band bottom, which frees 3.39 eV. The atoms then move, by 0.9 amu^½ Å in mass-weighted distance, and give 1.14 eV to phonons, so the emission peaks at 2.25 eV. Of that relaxation, 0.50 eV is the correction for the cell's size, mostly for the ions' polarisation beyond it. The motion and its forces are only those within the cell. By the forces that set off that motion, the phonons' mean energy is 85 meV, and so the Huang–Rhys factor is 13. That makes the band 0.73 eV wide at half its height in the cold, and 0.76 eV at 300 K. The two states' parabolas cross 1.1 eV up, which is the classical barrier to capture without light. Any error in HSE06's gap passes into these energies. Stiff modes rule the phonons' mean energy, so the Huang–Rhys factor is a lower bound. In our tests of an earlier version of this method in GaN, emission peaks were 0.15 to 0.9 eV too low, or 4 to 26% of its gap.", "O₂ is taken as no richer than at 1000 K and 1 bar, and all else is at 0 K. With the Fermi level less than 0.95 eV above the valence-band top its energy is below zero, so it would form until it had pushed the Fermi level back.", "The size correction reaches 1.6 eV in the first supercell, so the energy at a charge of +2 is less sure. HSE06 often makes so wide a gap too narrow, by a few tenths of an eV or, in the widest, by over 2 eV, so levels may lie further from one edge or both than is given, and one just inside the true gap may be missed. The edges' error also passes into the formation energies of charged states, and of those with a shallow or localised carrier.", "The chemical potentials rest on energies at 0 K in r²SCAN, by our DFT code, of the elements, the host and any competing phases, each relaxed within its symmetry and searched for lower magnetic states in small cells. Those phases were picked from lists of known and predicted crystals by earlier calculations and learned potentials' estimates, so one may have been missed. Unmeasured cells that seem to be only the host with a little of the guest weren't counted.", "The formation energy depends only on the difference between the two chemical potentials, and other pairs may give the same."], "on HSE06": ["Our DFT code then relaxed the perfect cell and three of the defect's structures in HSE06, on the same lattice. The perfect cell's atoms hardly moved. The valence-band top is the perfect cell's highest level, moved by HSE06's step from its k-point to the true top, and the gap of 6.5 eV is HSE06's by our DFT code.", "At each structure's end our DFT code searched for a lower electronic state, with the net spin free. The atoms were held in that search, so it can miss a state that is lower only once they have moved. For the states that count it found none more than 0.03 eV lower.", "With r²SCAN, VASP also relaxed the states that are stable or nearly so in a larger supercell, of 160 atoms whose images lie 12.6 Å apart, and corrected them likewise. That changed their energies by −0.10 eV at +2, −0.08 eV at +1 and −0.06 eV at 0. HSE06 wasn't run in that cell, and its energies at those charges are given the same changes. Any other charge takes the change of the nearest one that was repeated.", "As the Fermi level rises through the gap, the defect's charge goes from +2 to +1, then 0. (+2/+1) lies 2.89 eV above the valence-band top and 3.65 eV below the conduction-band bottom. (+1/0) lies 3.10 eV above the valence-band top and 3.44 eV below the conduction-band bottom. No negative state was found to be stable in the gap.", "Counting from the valence-band top, the study from r²SCAN's energies, in the same gap, has (+2/+1) at 2.82 eV; (+1/0) at 3.15 eV.", "At a charge of +2, it has 6 O at 2.13 Å, where Mg had 6 O at 2.10 Å. At a charge of +1, with one unpaired electron, it has 6 O at 2.24 Å, where Mg had 6 O at 2.10 Å. At a charge of 0, it has 6 O at 2.32 Å, where Mg had 6 O at 2.10 Å.", "The defect's own relaxation in HSE06 gained 0.00 eV at +2, 0.01 eV at +1 and 0.00 eV at 0.", "At a charge of +1 the defect can capture an electron from the conduction-band bottom, which frees 3.44 eV. The atoms then move, by 0.9 amu^½ Å in mass-weighted distance, and give 1.22 eV to phonons, so the emission peaks at 2.22 eV. Of that relaxation, 0.50 eV is the correction for the cell's size, mostly for the ions' polarisation beyond it. The motion and its forces are only those within the cell. By the forces that set off that motion, the phonons' mean energy is 85 meV, and so the Huang–Rhys factor is 14. That makes the band 0.76 eV wide at half its height in the cold, and 0.79 eV at 300 K. The two states' parabolas cross 1.0 eV up, which is the classical barrier to capture without light. Any error in HSE06's gap passes into these energies. Stiff modes rule the phonons' mean energy, so the Huang–Rhys factor is a lower bound. This hybrid's light, as it's calculated here, wasn't checked against measurement.", "The charge +1 is stable by only 0.10 eV, which is within this method's error, so it may not be stable at all. HSE06 often makes so wide a gap too narrow, by a few tenths of an eV or, in the widest, by over 2 eV, so levels may lie further from one edge or both than is given, and one just inside the true gap may be missed."], "on DD-RSH-CAM": ["Our DFT code then relaxed the perfect cell and three of the defect's structures in DD-RSH-CAM, on the same lattice. The perfect cell's atoms hardly moved. The valence-band top is the perfect cell's highest level, moved by DD-RSH-CAM's step from its k-point to the true top, and the gap of 8.5 eV is DD-RSH-CAM's by our DFT code. DD-RSH-CAM's share of exact exchange falls from 100% at short range to 33% at long range, which is the inverse of the crystal's electronic permittivity, and is half way between at 0.3 Å.", "At each structure's end our DFT code searched for a lower electronic state, with the net spin free. The atoms were held in that search, so it can miss a state that is lower only once they have moved. For the states that count it found none more than 0.03 eV lower.", "With r²SCAN, VASP also relaxed the states that are stable or nearly so in a larger supercell, of 160 atoms whose images lie 12.6 Å apart, and corrected them likewise. That changed their energies by −0.10 eV at +2, −0.08 eV at +1 and −0.06 eV at 0. DD-RSH-CAM wasn't run in that cell, and its energies at those charges are given the same changes. Any other charge takes the change of the nearest one that was repeated.", "As the Fermi level rises through the gap, the defect's charge goes from +2 to +1, then 0. (+2/+1) lies 4.45 eV above the valence-band top and 4.07 eV below the conduction-band bottom. (+1/0) lies 4.53 eV above the valence-band top and 3.99 eV below the conduction-band bottom. No negative state was found to be stable in the gap.", "Counting from the valence-band top, the study from r²SCAN's energies, in HSE06's gap of 6.5 eV, has (+2/+1) at 2.82 eV; (+1/0) at 3.15 eV. That puts (+2/+1) 3.71 eV and (+1/0) 3.39 eV below HSE06's conduction-band bottom.", "At a charge of +2, it has 6 O at 2.12 Å, where Mg had 6 O at 2.10 Å. At a charge of +1, with one unpaired electron, it has 6 O at 2.23 Å, where Mg had 6 O at 2.10 Å. At a charge of 0, it has 6 O at 2.33 Å, where Mg had 6 O at 2.10 Å.", "The defect's own relaxation in DD-RSH-CAM gained 0.02 eV at +2, 0.04 eV at +1 and 0.01 eV at 0.", "At a charge of +1 the defect can capture a hole from the valence-band top, which frees 4.45 eV. The atoms then move, by 1.2 amu^½ Å in mass-weighted distance, and give 1.53 eV to phonons, so the emission peaks at 2.93 eV. Of that relaxation, 0.50 eV is the correction for the cell's size, mostly for the ions' polarisation beyond it. The motion and its forces are only those within the cell. By the forces that set off that motion, the phonons' mean energy is 78 meV, and so the Huang–Rhys factor is 20. That makes the band 0.81 eV wide at half its height in the cold, and 0.85 eV at 300 K. The two states' parabolas cross 1.4 eV up, which is the classical barrier to capture without light. Any error in DD-RSH-CAM's gap passes into these energies. Stiff modes rule the phonons' mean energy, so the Huang–Rhys factor is a lower bound. This hybrid's light, as it's calculated here, wasn't checked against measurement.", "The charge +1 is stable by only 0.04 eV, which is within this method's error, so it may not be stable at all. In our tests on oxides of Zn, Cd or main-group metals, DD-RSH-CAM's gap was usually wider than the measured one, in nine of them by 0.7 eV on average. So this gap may be too wide, and levels may lie nearer one edge or both than is given."]}, "run_times": ["HSE06 single point, with a search for lower states, in our DFT code (78 atoms): 170 s on 8 vCPUs (AMD EPYC).", "HSE06 relaxation, with a search for lower states, in our DFT code (78 atoms): 87 s on 8 vCPUs (AMD EPYC).", "HSE06 band edges of the host in our DFT code (2 atoms): 5 s on 16 vCPUs (AMD EPYC).", "HSE06 relaxation, with a search for lower states, in our DFT code, 3 runs (78 atoms): 12 to 16 s each on one H200.", "DD-RSH-CAM single point, with a search for lower states, in our DFT code (78 atoms): 275 s on 8 vCPUs (AMD EPYC).", "DD-RSH-CAM relaxation, with a search for lower states, in our DFT code (78 atoms): 150 s on 8 vCPUs (AMD EPYC).", "DD-RSH-CAM band edges of the host in our DFT code (2 atoms): 6 s on 16 vCPUs (AMD EPYC).", "DD-RSH-CAM relaxation, with a search for lower states, in our DFT code, 3 runs (78 atoms): 20 to 23 s each on one H200.", "HSE06 single point, with a search for lower states, in our DFT code (78 atoms): 9 s on one H200.", "DD-RSH-CAM single point, with a search for lower states, in our DFT code (78 atoms): 12 s on one H200.", "HSE06 single point of a reference in our DFT code, 2 runs (1 to 2 atoms): 18 to 24 s each on 8 vCPUs (AMD EPYC).", "r²SCAN single point, with a search for lower states, in our DFT code, 4 runs (78 atoms): 33 to 81 s each on 8 vCPUs (AMD EPYC).", "r²SCAN single point of a reference in our DFT code, 2 runs (1 to 2 atoms): 4 s each on 8 vCPUs (AMD EPYC).", "G₀W₀ of the host in our DFT code (2 atoms): 4 s on 32 vCPUs (AMD EPYC).", "G₀W₀ of a doped supercell in our DFT code, 2 runs (78 atoms): 41 to 134 s each on 16 vCPUs (AMD EPYC)."]}